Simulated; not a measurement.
{"formula": "La5Sn2Si", "space_group": "Pbam", "property": "orbital make-up of the electronic states", "method": {"name": "r²SCAN, with Löwdin's projections of the states", "program": "our DFT code", "known_error": "In our tests on 61 crystals, our DFT code and VASP agreed within 0.05 eV on a centre and 1 point on a share nine times in ten, but another choice of orbitals often changes a share by 10 to 60% of itself, and typically moves a centre by 0.1 eV, or by 0.3 for an early metal's d and 0.7 for a metal's p."}, "notes": ["Our DFT code projects the states on free atoms' orbitals, made orthogonal by Löwdin's method, and our own script averages over energy, so counts and shares are approximate.", "A shell's centre is the mean energy of the middle 80% of its filled states, over all its element's atoms, and its marks are the means around their 10% and 90% points. Its count includes its share of the bonds, so a formally empty shell has one too.", "Energies are from the Fermi level, and states are counted down to −12 eV, or −17 for La 5d, Sn 5s, Sn 5p and Si 3p. A shell may have gaps between its marks, so its centre is a mean and needn't be a level. Weight in a distant band can pull a mark far out, and the centre too.", "Densities of states are of both spins, and are converged to about 5%, except beside narrow peaks and in dips. Those at the Fermi level are averaged over about 0.1 eV, so beside a steep edge they take in its tail.", "The rest of the states lies in shells that aren't named, such as most elements' outer s, or in no orbital, as between the atoms. Most metals' empty p shells aren't projected on, so their neighbours' counts and shares take in part of that weight.", "The d shell of La is wide enough to take in part of the neighbours' states, so its weight in the filled states and at the Fermi level can be too high.", "The f shell of La is empty in the free atom, so its count is mixed in from other states, and its weight in the filled states and at the Fermi level depends much on the projection.", "These states are calculated without spin–orbit coupling, which would split Sn 5p.", "The remaining notes are on the crystal's structure and ground state.", "r²SCAN can give a metal moments that are too large, or that the real one lacks, and can choose the wrong order."], "caution": "The crystal's structure or ground state is in some doubt; see the notes after the results.", "structure": {"cell": {"a": 8.493, "b": 13.092, "c": 4.798}, "sites": [["La", "2a", 0, 0, 0], ["La", "4g", 0.146, 0.2928, 0], ["La", "4h", 0.1963, 0.5681, 0.5], ["Sn", "4h", 0.0764, 0.829, 0.5], ["Si", "2c", 0, 0.5, 0]], "relaxed_in": "r²SCAN", "starting_structure": "a calculated one from the Alexandria database"}, "values": {"filled_shells": {"La 5d": {"electrons_per_atom": 2.1, "centre_eV": -1.5, "lower_mark_eV": -5.0, "upper_mark_eV": -0.3}, "La 4f": {"electrons_per_atom": 0.1, "centre_eV": -1.15, "lower_mark_eV": -3.4, "upper_mark_eV": -0.3}, "Sn 5s": {"electrons_per_atom": 1.4, "centre_eV": -6.82, "lower_mark_eV": -7.2, "upper_mark_eV": -6.2}, "Sn 5p": {"electrons_per_atom": 3.0, "centre_eV": -1.45, "lower_mark_eV": -2.5, "upper_mark_eV": -0.8}, "Si 3p": {"electrons_per_atom": 2.9, "centre_eV": -1.68, "lower_mark_eV": -2.6, "upper_mark_eV": -1.0}}, "states_at_the_fermi_level_per_eV_per_atom": 0.54, "mean_states_per_eV_per_atom_in_ranges_from_the_fermi_level": {"−1.5 to 0 eV": 0.97, "−0.3 to 0 eV": 0.5, "0 to 0.3 eV": 0.85, "0 to 1.5 eV": 1.08}, "shares_at_the_fermi_level_percent": {"La 5d": 77, "La 4f": 6, "Sn 5p": 6, "Si 3p": 3, "the rest": 8}, "states_at_the_fermi_level_per_eV_per_atom_of_its_element": {"La 5d": 0.66, "La 4f": 0.054, "Sn 5s": 0.005, "Sn 5p": 0.12, "Si 3p": 0.11}}, "ground_state": {"method": "r²SCAN", "program": "our DFT code", "energy_above_hull_meV_per_atom": 19, "magnetic_order": "ferromagnetic", "kind_of_order_is_decided_in_this_method": false}, "notes_on_the_results": {"notes": ["Within 1.5 eV of the Fermi level the density of states, per eV and atom and averaged over about 0.1 eV, is highest (1.88) at the upper end of that range. Within 1.5 eV of the Fermi level it is lowest (0.47) at −0.10 eV.", "The remaining notes are on the crystal's structure and ground state.", "The crystal lies 19 meV per atom above another structure of this formula, one built by analogy with a form of La₅TcSn₂, in space group Pnma.", "The magnetic order is undecided, since the lowest states are too close to rank with confidence."]}, "run_times": {"this_property": ["Our DFT code, r²SCAN single point with density of states (16 atoms, 120 k-points, 560-point k-mesh for the density of states, spin-polarised): 3.2 min on 16 vCPUs (AMD EPYC)."]}}